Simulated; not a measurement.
{"defect": "a vacancy of Ga", "place": "0.6 Å into the GaAs from interface 1, the (001) interface of GaAs under In₀.₅Ga₀.₅P", "stack": "In₀.₅Ga₀.₅P on GaAs(001)", "series": ["the Ga vacancy in a stack of In₀.₅Ga₀.₅P on GaAs(001), by its depth at interface 1, the (001) interface of GaAs under In₀.₅Ga₀.₅P"], "model": "The clean cell has 192 atoms and is 11.3 × 11.3 Å in the plane. It repeats 18 Å of GaAs and 16 Å of In₀.₅Ga₀.₅P, with no vacuum. The cell is a coherent (001) superlattice of 18 Å of GaAs and 16 Å of In₀.₅Ga₀.₅P, with GaAs's r²SCAN lattice constant in the plane (a = 5.668 Å). The In₀.₅Ga₀.₅P is compressed by 0.2%. An alloy is ordered, so that each site's four neighbours have their sublattice's mean composition, and its band edges differ somewhat from a random one's. Both interfaces have Ga–P bonds. It was built from the ideal lattices, and r²SCAN relaxed its atoms and its period.", "method": "Plane-wave PAW DFT in our DFT code, with waves that fade out about a cutoff of 510 eV and end at 561, the one k-point (¼, ¼, ¼) and 0.01 eV of Gaussian smearing. The meta-GGA r²SCAN and the screened hybrid HSE06 each relaxed all the atoms, at a fixed lattice. The learned potential PET-MAD, which knows no charge, relaxed 70 starts near this site and proposed 32 forms. Rough neutral single points, and then the relaxed states' orbitals, suggested which charges could be stable with the Fermi level between about -0.4 and 1.5 eV on HSE06's scale below. No charge past ±4 was tried, nor past ±2 in a cell that differs from the clean one only by an O atom or an added H. r²SCAN relaxed the likeliest forms, and some that were built by rule, with the charge +3, +2, +1, 0, −1, −2 or −3. In each charge that it held, it also relaxed any new form among the lowest two that another learned potential found from those forms and 32 or more distortions. That search had two rounds, whose starts and forms are counted together, repeats included. The second had more and other distortions, and handed up to twice as many forms to r²SCAN. HSE06 relaxed the lowest of them and further starts, with the charge +3, +2, +1, 0, −1, −2 or −3. Each charge's lowest state was then solved again, in every functional, with a free spin and a search for lower electronic states. A charge counts only if it stays at the defect. Its periodic images are removed by this study's own solution of Komsa and Pasquarello's model, with a Gaussian charge and a fitted dipole between layers of calculated permittivity, lined up at the far atoms. As a check, HSE06 relaxed each state again in a cell of twice the area, without that search. A layer's band edges are calculated apart, in the same functional on a k-mesh, and lined up by the potential at its inner atoms. They are the bulk material's, and lack a thin layer's confinement, though a monolayer's are those of the lone sheet. A crystal's have r²SCAN's shift from spin–orbit coupling, which nothing else has, and a glass's lie in the tails of its bands. No energy has vibrations or temperature.", "known_errors": "Against 10 measured levels of dangling bonds at Si and SiC under SiO₂, HSE06 was 0.58 eV off on average (28% of the gap). That failed our check, as it did no better between like cases than predicting no change. On Si its +1/0 levels were on average 0.31 eV too low (28%), and its 0/−1 levels 0.13 eV too high (12%). On SiC those of a C adatom over a second-layer C, which may not be the measured centre, were 2.01 eV too high (62%). Against 46 measured levels of main-group defects in bulk crystals, placed in the middle of such stacks' channels, HSE06 gave a value for 43, and was 0.13 eV off on average (7% of the gap). That missed our marks, but beat predicting no change between like cases. Against 24 measured levels of transition metals placed likewise, HSE06 was 0.18 eV off on average (13% of the gap). That passed our check. Against 7 measured valence offsets of heterojunctions, HSE06 was 0.12 eV off on average (23% of their size). That missed our marks, but beat predicting no change between like cases. HSE06's isotropic hyperfine couplings were a median of 22% from 9 measured ones. That missed our marks, but beat predicting no change between like cases. A 4×4 k-mesh moved r²SCAN's formation energies of seven defects by up to 0.03 eV (about 1%) in a stack on Si that is 12 Å wide, and a Si vacancy's by 0.18 eV (about 5%) in one of 11 Å. The search for forms had one round unless the method says two, and it can miss a lower one, above all in a glass. After one round, a harder search put some charge over 0.1 eV lower in r²SCAN in 18 of 70 random defects, by 0.55 eV on average (19% of those formation energies) and up to 1.3. After two, a third round did so in 8 of 50 others, by 0.47 eV on average (23% of those formation energies) and up to 1.0. A state with fewer than two unpaired electrons had our DFT code's light search for lower electronic states, and its standard one lowered none of 180 such states. In 139 defects, VASP's r²SCAN levels on the same structures differed by 0.02 eV on average (0.8% of the first layer's HSE06 gap).", "notes": ["In HSE06's charge +3, +2, +1 and 0 a neighbouring P has moved into the vacant site and left its own, which makes another defect. So a level between such a charge and another joins two different defects.", "In charge +2 the atoms ended in different forms in HSE06 and r²SCAN, so part of their difference is one of structure.", "A cell of twice the area moves HSE06's energy of charge +1 by +0.15 eV, so the values aren't converged to better than that.", "HSE06's charge −1 has opposed spins, and is a broken-symmetry state.", "At a level outside the gap of GaAs, one of the two charges would in time give its carrier to those bands. It stays at the defect here, since this thin cell's gap is wider or its own atoms hold it."], "conventions": "Edges, levels and orbitals count from each functional's own valence edge of GaAs, where that layer comes nearest to the defect. A formation energy has the Fermi level there, and exchanges atoms with α-Ga. A solid element has its r²SCAN structure, a dense k-mesh, and no spin unless it's Cr, Mn, Fe, Co or Ni. A hybrid's energy for a metal is a doubtful zero, as the program often warned there of an unstable state, and its search lowered Co and Ni by 0.1 to 0.3 eV an atom. Atoms keep their numbers in the clean stack. The near atoms' places count from the defect's centre, with z across the layers. Each is at its periodic image nearest that, so a bond may cross the cell's edge. An IAO charge is an atom's charge in our DFT code's intrinsic atomic orbitals. A distortion includes any shift of whole layers against each other, which so small a cell can exaggerate.", "the_site_in_the_clean_stack_in_HSE06": {"atoms": [{"atom": "Ga101", "bonds_angstrom": ["P 2.404", "P 2.404", "As 2.459", "As 2.459"], "bond_angles_degrees": [106.9, 106.9, 108.6, 109.8, 109.8, 114.8], "iao_charge": 0.12}], "distances_between_its_neighbours_angstrom": [3.91, 3.91, 3.98, 3.98, 3.99, 4.05]}, "band_edges_eV": {"HSE06": {"GaAs": {"valence": 0.0, "conduction": 1.25}, "In₀.₅Ga₀.₅P": {"valence": -0.35, "conduction": 1.4}}, "HISS": {"GaAs": {"valence": 0.0, "conduction": 1.62}, "In₀.₅Ga₀.₅P": {"valence": -0.38, "conduction": 1.76}}, "TASK": {"GaAs": {"valence": 0.0, "conduction": 1.56}, "In₀.₅Ga₀.₅P": {"valence": -0.33, "conduction": 1.79}}, "r²SCAN": {"GaAs": {"valence": 0.0, "conduction": 0.85}, "In₀.₅Ga₀.₅P": {"valence": -0.31, "conduction": 1.05}}, "G₀W₀ from HSE06, in the bulk crystal, on HSE06's scale, with no like correction to the defect's levels": {"known_error": "G₀W₀'s edges aren't shown to be better than the hybrids'. It has no vertex terms or vibrations, its gap of Si is 1.41 eV, or 26% over the 1.12 measured at room temperature, and a start from r²SCAN made seven crystals' gaps 6 to 15% narrower.", "GaAs": {"valence": -0.58, "conduction": 0.91}, "In₀.₅Ga₀.₅P": {"valence": -0.95, "conduction": 1.04}}}, "lowest held charges as the Fermi level rises through the gap of GaAs": {"HSE06": ["+1", "−2", "−3"], "HISS": ["+1", "−2", "−3"], "TASK": ["+1", "−2", "−3"], "r²SCAN": ["+1", "−2", "−3"]}, "charge_transition_levels": [{"charges": "+3/+2", "eV": {"HSE06": 0.05, "HISS": 0.25, "TASK": -0.12, "r²SCAN": 0.16}, "against GaAs": {"in the gap": ["HSE06", "HISS", "r²SCAN"], "under the valence edge": ["TASK"]}, "in_HSE06": {"both_charges_can_be_the_lowest": false, "mass_weighted_distortion_angstrom_root_u": 8.2, "from the edges of GaAs, eV": {"over_valence": 0.05, "under_conduction": 1.2}, "from the edges of In₀.₅Ga₀.₅P, eV": {"over_valence": 0.4, "under_conduction": 1.35}, "at the fixed atoms of charge +3": {"vertical_level_eV": 0.49, "relaxation_energy_eV": 0.44}, "eV in a cell of twice the area": 0.09}}, {"charges": "+3/+1", "eV": {"HSE06": -0.21, "HISS": -0.01, "TASK": -0.37, "r²SCAN": -0.43}, "against GaAs": {"under the valence edge": ["HSE06", "HISS", "TASK", "r²SCAN"]}, "in_HSE06": {"both_charges_can_be_the_lowest": true, "mass_weighted_distortion_angstrom_root_u": 24.4, "note": "The two charges differ in their bonds, so the distortion and any relaxation energy include that rebonding, which may have a barrier.", "from the edges of GaAs, eV": {"over_valence": -0.21, "under_conduction": 1.46}, "from the edges of In₀.₅Ga₀.₅P, eV": {"over_valence": 0.14, "under_conduction": 1.62}, "eV in a cell of twice the area": -0.16}}, {"charges": "+2/+1", "eV": {"HSE06": -0.48, "HISS": -0.27, "TASK": -0.63, "r²SCAN": -1.02}, "against GaAs": {"under the valence edge": ["HSE06", "HISS", "TASK", "r²SCAN"]}, "in_HSE06": {"both_charges_can_be_the_lowest": false, "mass_weighted_distortion_angstrom_root_u": 24.1, "note": "The two charges differ in their bonds, so the distortion and any relaxation energy include that rebonding, which may have a barrier.", "from the edges of GaAs, eV": {"over_valence": -0.48, "under_conduction": 1.73}, "from the edges of In₀.₅Ga₀.₅P, eV": {"over_valence": -0.12, "under_conduction": 1.88}, "at the fixed atoms of charge +2": {"vertical_level_eV": 0.22, "relaxation_energy_eV": 0.7}, "eV in a cell of twice the area": -0.41}}, {"charges": "+1/0", "eV": {"HSE06": 0.94, "HISS": 1.17, "TASK": 0.82, "r²SCAN": 0.65}, "against GaAs": {"in the gap": ["HSE06", "HISS", "TASK", "r²SCAN"]}, "in_HSE06": {"both_charges_can_be_the_lowest": false, "mass_weighted_distortion_angstrom_root_u": 5.7, "from the edges of GaAs, eV": {"over_valence": 0.94, "under_conduction": 0.31}, "from the edges of In₀.₅Ga₀.₅P, eV": {"over_valence": 1.3, "under_conduction": 0.46}, "at the fixed atoms of charge +1": {"vertical_level_eV": 1.34, "relaxation_energy_eV": 0.4}, "at the fixed atoms of charge 0": {"vertical_level_eV": 0.52, "relaxation_energy_eV": 0.42}, "eV in a cell of twice the area": 0.9}}, {"charges": "+1/−2", "eV": {"HSE06": 0.59, "HISS": 0.74, "TASK": 0.38, "r²SCAN": 0.3}, "against GaAs": {"in the gap": ["HSE06", "HISS", "TASK", "r²SCAN"]}, "in_HSE06": {"both_charges_can_be_the_lowest": true, "mass_weighted_distortion_angstrom_root_u": 17.0, "note": "The two charges differ in their bonds, so the distortion and any relaxation energy include that rebonding, which may have a barrier.", "from the edges of GaAs, eV": {"over_valence": 0.59, "under_conduction": 0.66}, "from the edges of In₀.₅Ga₀.₅P, eV": {"over_valence": 0.95, "under_conduction": 0.81}, "eV in a cell of twice the area": 0.57}}, {"charges": "0/−1", "eV": {"HSE06": 0.44, "HISS": 0.4, "TASK": -0.01, "r²SCAN": 0.06}, "against GaAs": {"in the gap": ["HSE06", "HISS", "r²SCAN"], "under the valence edge": ["TASK"]}, "in_HSE06": {"both_charges_can_be_the_lowest": false, "mass_weighted_distortion_angstrom_root_u": 16.7, "note": "The two charges differ in their bonds, so the distortion and any relaxation energy include that rebonding, which may have a barrier.", "from the edges of GaAs, eV": {"over_valence": 0.44, "under_conduction": 0.81}, "from the edges of In₀.₅Ga₀.₅P, eV": {"over_valence": 0.79, "under_conduction": 0.96}, "at the fixed atoms of charge 0": {"vertical_level_eV": 1.27, "relaxation_energy_eV": 0.83}, "eV in a cell of twice the area": 0.45}}, {"charges": "−1/−2", "eV": {"HSE06": 0.4, "HISS": 0.64, "TASK": 0.34, "r²SCAN": 0.2}, "against GaAs": {"in the gap": ["HSE06", "HISS", "TASK", "r²SCAN"]}, "in_HSE06": {"both_charges_can_be_the_lowest": false, "from the edges of GaAs, eV": {"over_valence": 0.4, "under_conduction": 0.85}, "from the edges of In₀.₅Ga₀.₅P, eV": {"over_valence": 0.75, "under_conduction": 1.01}, "at the fixed atoms of charge −1": {"vertical_level_eV": 0.57, "relaxation_energy_eV": 0.17}, "at the fixed atoms of charge −2": {"vertical_level_eV": 0.26, "relaxation_energy_eV": 0.13}, "eV in a cell of twice the area": 0.35}}, {"charges": "−2/−3", "eV": {"HSE06": 0.75, "HISS": 0.94, "TASK": 0.73, "r²SCAN": 0.58}, "against GaAs": {"in the gap": ["HSE06", "HISS", "TASK", "r²SCAN"]}, "in_HSE06": {"both_charges_can_be_the_lowest": true, "from the edges of GaAs, eV": {"over_valence": 0.75, "under_conduction": 0.49}, "from the edges of In₀.₅Ga₀.₅P, eV": {"over_valence": 1.11, "under_conduction": 0.65}, "at the fixed atoms of charge −2": {"vertical_level_eV": 0.93, "relaxation_energy_eV": 0.17}, "at the fixed atoms of charge −3": {"vertical_level_eV": 0.61, "relaxation_energy_eV": 0.15}, "eV in a cell of twice the area": 0.63}}], "U = E(q+1) + E(q−1) − 2E(q), in eV, by q": {"+2": {"HSE06": -0.53, "HISS": -0.52, "TASK": -0.51, "r²SCAN": -1.17}, "+1": {"HSE06": 1.42, "HISS": 1.44, "TASK": 1.45, "r²SCAN": 1.67}, "0": {"HSE06": -0.5, "HISS": -0.77, "TASK": -0.84, "r²SCAN": -0.6}, "−1": {"HSE06": -0.04, "HISS": 0.24, "TASK": 0.35, "r²SCAN": 0.15}, "−2": {"HSE06": 0.36, "HISS": 0.3, "TASK": 0.39, "r²SCAN": 0.38}}, "charge_states": [{"charge": "+3", "formation_energy_eV": {"HSE06": 3.51, "HISS": 3.47, "r²SCAN": 4.14}, "in_HSE06": {"net_spin_moment_mu_B": 0, "atoms": [{"atom": "P109", "bonds_angstrom": {"P105": 2.24, "As93": 2.375, "As89": 2.391}, "bond_angles_degrees": [104.3, 106.3, 106.7], "iao_charge": 0.03, "iao_charge_in_the_clean_stack": -0.18}, {"atom": "P105", "bonds_angstrom": {"P109": 2.24, "Ga97": 2.404, "Ga117": 2.438, "In113": 2.576}, "bond_angles_degrees": [105.1, 105.9, 106.7, 108.6, 111.2, 118.4], "iao_charge": -0.07, "iao_charge_in_the_clean_stack": -0.18}, {"atom": "As89", "bonds_angstrom": {"P109": 2.391, "Ga81": 2.491, "Ga98": 2.501, "Ga86": 2.52}, "bond_angles_degrees": [105.4, 107.0, 108.9, 109.8, 110.5, 114.8], "iao_charge": 0.03, "iao_charge_in_the_clean_stack": -0.08}, {"atom": "As93", "bonds_angstrom": {"P109": 2.375, "Ga85": 2.488, "Ga99": 2.489, "Ga83": 2.504}, "bond_angles_degrees": [107.0, 107.6, 108.3, 108.3, 111.3, 114.0], "iao_charge": 0.03, "iao_charge_in_the_clean_stack": -0.08}, {"atom": "Ga100", "bonds_angstrom": {"P108": 2.309, "As91": 2.381, "As94": 2.391}, "bond_angles_degrees": [117.6, 118.8, 119.9], "iao_charge": 0.26, "iao_charge_in_the_clean_stack": 0.11}, {"atom": "In115", "bonds_angstrom": {"P125": 2.461, "P123": 2.472, "P107": 2.476}, "bond_angles_degrees": [115.0, 117.9, 118.8], "iao_charge": 0.43, "iao_charge_in_the_clean_stack": 0.3}, {"atom": "Ga118", "bonds_angstrom": {"P121": 2.299, "P126": 2.304, "P106": 2.317}, "bond_angles_degrees": [117.8, 118.6, 120.0], "iao_charge": 0.28, "iao_charge_in_the_clean_stack": 0.15}], "distances_across_the_defect_angstrom": {"P109–P105": 2.24, "P109–As93": 2.37, "P109–As89": 2.39, "P105–As93": 3.69, "P105–As89": 3.72, "As89–As93": 3.76}, "new_bonds_angstrom": {"As89–P109": 2.39, "As93–P109": 2.37, "P105–P109": 2.24}, "broken_bonds_angstrom": {"Ga100–P109": 4.56, "P109–In115": 4.2, "P109–Ga118": 4.42}, "largest_move_of_a_host_atom_angstrom": {"within 5 Å": 2.41, "beyond": 0.13}, "localised_orbitals": [{"eV": 0.46, "spin": "both", "filling": 0.0, "share_on_the_near_atoms": 0.57, "largest_shares": {"In115": 0.15, "Ga100": 0.13, "Ga118": 0.11, "P109": 0.05}}, {"eV": 1.07, "spin": "both", "filling": 0.0, "share_on_the_near_atoms": 0.54, "largest_shares": {"P109": 0.12, "As89": 0.08, "Ga100": 0.07, "Ga98": 0.06}}], "included_correction_for_periodic_images_eV": 0.26, "near_atoms_angstrom": {"P109": [0.02, -0.09, 0.05], "As89": [-1.37, 1.22, -1.39], "P105": [-1.34, -1.49, 1.16], "As93": [1.3, -1.43, -1.43], "In113": [-2.8, -0.01, 2.67], "Ga117": [0.01, -2.82, 2.69], "Ga98": [-2.8, 2.75, -0.02], "Ga86": [0.03, 2.73, -2.84], "Ga99": [2.8, -2.85, -0.05], "Ga83": [2.77, -0.02, -2.89], "Ga97": [-2.83, -2.87, -0.12], "Ga81": [-2.83, -0.1, -2.91], "Ga85": [-0.06, -2.91, -2.89], "In115": [3.07, -0.25, 2.94], "Ga118": [-0.29, 3.12, 3.07], "Ga100": [3.22, 3.14, -0.33], "P125": [1.24, -1.39, 4.13], "P106": [-1.34, 4.15, 1.28], "P121": [-1.3, 1.37, 4.16], "As94": [1.41, 4.24, -1.44], "As91": [4.26, 1.32, -1.47], "P107": [4.33, -1.54, 1.24], "P126": [1.34, 4.32, 4.19], "P123": [4.39, 1.47, 4.14], "P108": [4.39, 4.24, 1.33]}}, "change of HSE06's formation energy in a cell of twice the area, eV": 0.05, "higher_forms_without_the_electronic_search": {"HSE06": [{"eV_higher": 0.05, "net_spin_moment_mu_B": 0, "new_bonds_angstrom": {"As89–As93": 2.48, "As93–P105": 2.41, "As93–P109": 2.39}, "broken_bonds_angstrom": {"Ga83–As93": 4.28, "Ga85–As93": 4.32, "As93–Ga99": 4.23}}], "r²SCAN": [{"eV_higher": 0.05, "net_spin_moment_mu_B": 0, "new_bonds_angstrom": {"As89–As93": 2.5, "As93–P105": 2.42, "As93–P109": 2.4}, "broken_bonds_angstrom": {"Ga83–As93": 4.26, "Ga85–As93": 4.3, "As93–Ga99": 4.22}}]}}, {"charge": "+2", "formation_energy_eV": {"HSE06": 3.56, "HISS": 3.72, "r²SCAN": 4.29}, "in_HSE06": {"net_spin_moment_mu_B": 1, "atoms": [{"atom": "P109", "bonds_angstrom": {"P105": 2.238, "As93": 2.377, "As89": 2.395}, "bond_angles_degrees": [104.7, 106.6, 106.8], "iao_charge": 0.06, "iao_charge_in_the_clean_stack": -0.18}, {"atom": "P105", "bonds_angstrom": {"P109": 2.238, "Ga97": 2.401, "Ga117": 2.44, "In113": 2.578}, "bond_angles_degrees": [105.0, 105.3, 106.9, 107.3, 112.5, 118.7], "iao_charge": -0.08, "iao_charge_in_the_clean_stack": -0.18}, {"atom": "As89", "bonds_angstrom": {"P109": 2.395, "Ga81": 2.486, "Ga98": 2.505, "Ga86": 2.515}, "bond_angles_degrees": [105.3, 107.8, 109.1, 109.8, 110.1, 114.3], "iao_charge": 0.02, "iao_charge_in_the_clean_stack": -0.08}, {"atom": "As93", "bonds_angstrom": {"P109": 2.377, "Ga85": 2.482, "Ga99": 2.497, "Ga83": 2.499}, "bond_angles_degrees": [106.3, 107.5, 108.9, 109.2, 111.2, 113.5], "iao_charge": 0.02, "iao_charge_in_the_clean_stack": -0.08}, {"atom": "In115", "bonds_angstrom": {"P123": 2.544, "P107": 2.555, "P125": 2.561}, "bond_angles_degrees": [104.4, 105.1, 106.5], "iao_charge": 0.22, "iao_charge_in_the_clean_stack": 0.3}, {"atom": "Ga100", "bonds_angstrom": {"P108": 2.324, "As91": 2.406, "As94": 2.435}, "bond_angles_degrees": [112.2, 114.6, 116.4], "iao_charge": 0.15, "iao_charge_in_the_clean_stack": 0.11}, {"atom": "Ga118", "bonds_angstrom": {"P121": 2.306, "P126": 2.308, "P106": 2.323}, "bond_angles_degrees": [117.4, 118.0, 118.2], "iao_charge": 0.25, "iao_charge_in_the_clean_stack": 0.15}], "distances_across_the_defect_angstrom": {"P109–P105": 2.24, "P109–As93": 2.38, "P109–As89": 2.39, "P105–As93": 3.7, "P105–As89": 3.72, "As89–As93": 3.78}, "new_bonds_angstrom": {"As89–P109": 2.39, "As93–P109": 2.38, "P105–P109": 2.24}, "broken_bonds_angstrom": {"Ga100–P109": 4.32, "P109–In115": 3.74, "P109–Ga118": 4.37}, "largest_move_of_a_host_atom_angstrom": {"within 5 Å": 2.43, "beyond": 0.11}, "hirshfeld_spins": {"In115": 0.29, "Ga100": 0.15, "P123": 0.07, "Ga118": 0.05}, "hyperfine_couplings_MHz": [{"atom": "In115", "isotope": "In-115", "isotropic": 1387.3, "principal_values": [1299.0, 1305.3, 1557.7]}, {"atom": "P109", "isotope": "P-31", "isotropic": 411.4, "principal_values": [407.5, 408.4, 418.2]}, {"atom": "Ga100", "isotope": "Ga-69", "isotropic": 94.3, "principal_values": [63.1, 64.5, 155.2]}, {"atom": "P123", "isotope": "P-31", "isotropic": 66.6, "principal_values": [40.4, 42.8, 116.5]}], "localised_orbitals": [{"eV": 0.21, "spin": "down", "filling": 0.0, "share_on_the_near_atoms": 0.56, "largest_shares": {"In115": 0.22, "Ga100": 0.15, "Ga118": 0.07, "P123": 0.05}}, {"eV": 1.1, "spin": "up", "filling": 0.0, "share_on_the_near_atoms": 0.56, "largest_shares": {"Ga100": 0.18, "P109": 0.07, "In115": 0.07, "As89": 0.05}}, {"eV": 1.21, "spin": "down", "filling": 0.0, "share_on_the_near_atoms": 0.56, "largest_shares": {"P109": 0.13, "As89": 0.09, "As93": 0.06, "Ga98": 0.06}}], "included_correction_for_periodic_images_eV": 0.13, "near_atoms_angstrom": {"P109": [0.0, -0.11, 0.06], "As89": [-1.38, 1.22, -1.38], "P105": [-1.35, -1.51, 1.16], "As93": [1.3, -1.44, -1.42], "In115": [2.79, 0.18, 2.54], "In113": [-2.81, 0.0, 2.66], "Ga117": [0.04, -2.79, 2.7], "Ga86": [0.04, 2.73, -2.8], "Ga98": [-2.81, 2.75, 0.0], "Ga83": [2.77, -0.02, -2.86], "Ga99": [2.83, -2.84, -0.02], "Ga81": [-2.84, -0.11, -2.9], "Ga97": [-2.85, -2.89, -0.1], "Ga85": [-0.06, -2.92, -2.87], "Ga100": [3.09, 2.92, -0.08], "Ga118": [-0.22, 3.09, 3.03], "P125": [1.31, -1.29, 4.03], "P106": [-1.34, 4.14, 1.29], "P121": [-1.3, 1.38, 4.15], "As94": [1.43, 4.17, -1.36], "As91": [4.26, 1.32, -1.44], "P107": [4.28, -1.48, 1.29], "P123": [4.36, 1.43, 4.1], "P126": [1.34, 4.32, 4.19], "P108": [4.38, 4.21, 1.35]}}, "change of HSE06's formation energy in a cell of twice the area, eV": 0.09, "higher_forms_without_the_electronic_search": {"HSE06": [{"eV_higher": 0.36, "net_spin_moment_mu_B": 1, "new_bonds_angstrom": {"As89–As93": 2.49, "As89–P105": 2.41, "As89–P109": 2.41}, "broken_bonds_angstrom": {"Ga81–As89": 4.22, "Ga86–As89": 3.81, "As89–Ga98": 4.15}}]}}, {"charge": "+1", "formation_energy_eV": {"HSE06": 3.08, "HISS": 3.46, "r²SCAN": 3.28}, "in_HSE06": {"net_spin_moment_mu_B": 0, "atoms": [{"atom": "P109", "bonds_angstrom": {"P105": 2.231, "Ga100": 2.396, "Ga118": 2.439, "In115": 2.579}, "bond_angles_degrees": [104.5, 105.2, 105.6, 107.6, 113.8, 118.8], "iao_charge": -0.08, "iao_charge_in_the_clean_stack": -0.18}, {"atom": "P105", "bonds_angstrom": {"P109": 2.231, "As89": 2.377, "As93": 2.387}, "bond_angles_degrees": [105.2, 107.1, 107.3], "iao_charge": 0.06, "iao_charge_in_the_clean_stack": -0.18}, {"atom": "As89", "bonds_angstrom": {"P105": 2.377, "Ga86": 2.477, "Ga98": 2.504, "Ga81": 2.506}, "bond_angles_degrees": [105.4, 107.4, 109.5, 110.3, 111.2, 112.8], "iao_charge": 0.01, "iao_charge_in_the_clean_stack": -0.08}, {"atom": "As93", "bonds_angstrom": {"P105": 2.387, "Ga83": 2.48, "Ga99": 2.511, "Ga85": 2.518}, "bond_angles_degrees": [104.9, 109.4, 109.4, 109.5, 109.7, 113.7], "iao_charge": 0.02, "iao_charge_in_the_clean_stack": -0.08}, {"atom": "Ga97", "bonds_angstrom": {"P112": 2.395, "As95": 2.484, "As90": 2.558, "In113": 2.896}, "bond_angles_degrees": [98.2, 99.7, 101.9, 103.1, 106.5, 143.5], "iao_charge": -0.01, "iao_charge_in_the_clean_stack": 0.11}, {"atom": "In113", "bonds_angstrom": {"P127": 2.595, "P111": 2.62, "P121": 2.669, "Ga97": 2.896}, "bond_angles_degrees": [94.4, 97.3, 98.9, 99.7, 103.5, 152.9], "iao_charge": 0.19, "iao_charge_in_the_clean_stack": 0.3}, {"atom": "Ga117", "bonds_angstrom": {"P125": 2.31, "P122": 2.31, "P110": 2.32}, "bond_angles_degrees": [117.2, 118.0, 118.1], "iao_charge": 0.25, "iao_charge_in_the_clean_stack": 0.15}], "distances_across_the_defect_angstrom": {"P109–P105": 2.23, "P105–As89": 2.38, "P105–As93": 2.39, "P109–As89": 3.71, "P109–As93": 3.72, "As89–As93": 3.79}, "new_bonds_angstrom": {"As89–P105": 2.38, "As93–P105": 2.39, "Ga97–In113": 2.9, "P105–P109": 2.23}, "broken_bonds_angstrom": {"Ga97–P105": 3.98, "P105–In113": 3.6, "P105–Ga117": 4.39}, "largest_move_of_a_host_atom_angstrom": {"within 5 Å": 2.47, "beyond": 0.22}, "localised_orbitals": [{"eV": 1.31, "spin": "both", "filling": 0.0, "share_on_the_near_atoms": 0.54, "largest_shares": {"Ga117": 0.11, "P105": 0.08, "As93": 0.06, "Ga97": 0.06}}], "included_correction_for_periodic_images_eV": 0.04, "near_atoms_angstrom": {"P105": [0.04, 0.12, 0.06], "As93": [1.41, -1.21, -1.37], "P109": [1.38, 1.51, 1.16], "As89": [-1.29, 1.44, -1.41], "In113": [-2.71, -0.48, 2.3], "Ga118": [-0.06, 2.74, 2.7], "Ga85": [-0.05, -2.75, -2.73], "In115": [2.82, -0.02, 2.65], "Ga97": [-2.87, -2.58, 0.32], "Ga99": [2.84, -2.75, 0.02], "Ga81": [-2.79, 0.0, -2.81], "Ga98": [-2.82, 2.82, 0.01], "Ga83": [2.86, 0.11, -2.88], "Ga86": [0.07, 2.93, -2.85], "Ga100": [2.87, 2.91, -0.09], "P121": [-1.36, 1.16, 3.92], "Ga117": [0.22, -3.11, 3.02], "As90": [-1.48, -4.07, -1.22], "P125": [1.31, -1.41, 4.14], "P110": [1.37, -4.16, 1.3], "As95": [-4.22, -1.37, -1.38], "P111": [-4.23, 1.41, 1.32], "P127": [-4.35, -1.42, 4.08], "P112": [-4.35, -4.17, 1.34], "P122": [-1.34, -4.35, 4.19]}}, "change of HSE06's formation energy in a cell of twice the area, eV": 0.15, "higher_forms_without_the_electronic_search": {"r²SCAN": [{"eV_higher": 0.76, "net_spin_moment_mu_B": 0, "new_bonds_angstrom": {"Ga81–Ga98": 2.81, "As89–As93": 2.48, "As89–P105": 2.41, "As89–P109": 2.42}, "broken_bonds_angstrom": {"Ga81–As89": 3.66, "Ga86–As89": 4.34, "As89–Ga98": 3.7}}, {"eV_higher": 0.81, "net_spin_moment_mu_B": 0, "new_bonds_angstrom": {"Ga86–Ga98": 2.84, "As89–As93": 2.49, "As89–P105": 2.4, "As89–P109": 2.43}, "broken_bonds_angstrom": {"Ga81–As89": 4.27, "Ga86–As89": 3.71, "As89–Ga98": 3.7}}, {"eV_higher": 1.04, "net_spin_moment_mu_B": 0, "new_bonds_angstrom": {"As89–As93": 2.55, "As89–P109": 2.41}, "broken_bonds_angstrom": {"Ga81–As89": 3.97, "As89–Ga98": 3.91}}, {"eV_higher": 1.08, "net_spin_moment_mu_B": 0}, {"eV_higher": 1.4, "net_spin_moment_mu_B": 0, "new_bonds_angstrom": {"As89–P109": 2.45, "As93–P109": 2.43}, "broken_bonds_angstrom": {"P109–In115": 3.65, "P109–Ga118": 4.02}}]}}, {"charge": "0", "formation_energy_eV": {"HSE06": 4.02, "HISS": 4.63, "r²SCAN": 3.93}, "in_HSE06": {"net_spin_moment_mu_B": 1, "atoms": [{"atom": "P109", "bonds_angstrom": {"P105": 2.234, "Ga100": 2.396, "Ga118": 2.444, "In115": 2.593}, "bond_angles_degrees": [104.9, 105.0, 105.8, 107.9, 113.1, 119.0], "iao_charge": -0.09, "iao_charge_in_the_clean_stack": -0.18}, {"atom": "P105", "bonds_angstrom": {"P109": 2.234, "As89": 2.377, "As93": 2.387}, "bond_angles_degrees": [105.7, 107.0, 107.4], "iao_charge": 0.07, "iao_charge_in_the_clean_stack": -0.18}, {"atom": "As89", "bonds_angstrom": {"P105": 2.377, "Ga86": 2.47, "Ga81": 2.506, "Ga98": 2.511}, "bond_angles_degrees": [105.6, 106.6, 110.0, 110.7, 110.8, 112.7], "iao_charge": 0.01, "iao_charge_in_the_clean_stack": -0.08}, {"atom": "As93", "bonds_angstrom": {"P105": 2.387, "Ga83": 2.476, "Ga85": 2.515, "Ga99": 2.523}, "bond_angles_degrees": [104.6, 109.2, 109.5, 109.7, 110.3, 113.2], "iao_charge": 0.01, "iao_charge_in_the_clean_stack": -0.08}, {"atom": "Ga117", "bonds_angstrom": {"P125": 2.377, "P122": 2.381, "P110": 2.438}, "bond_angles_degrees": [105.6, 106.6, 110.8], "iao_charge": 0.03, "iao_charge_in_the_clean_stack": 0.15}, {"atom": "Ga97", "bonds_angstrom": {"P112": 2.394, "As95": 2.475, "As90": 2.546, "In113": 2.868}, "bond_angles_degrees": [101.8, 102.2, 102.4, 102.4, 108.2, 137.7], "iao_charge": -0.01, "iao_charge_in_the_clean_stack": 0.11}, {"atom": "In113", "bonds_angstrom": {"P127": 2.625, "P121": 2.698, "P111": 2.754, "Ga97": 2.868}, "bond_angles_degrees": [89.1, 92.4, 95.6, 99.5, 100.3, 161.6], "iao_charge": 0.18, "iao_charge_in_the_clean_stack": 0.3}], "distances_across_the_defect_angstrom": {"P109–P105": 2.23, "P105–As89": 2.38, "P105–As93": 2.39, "P109–As93": 3.71, "P109–As89": 3.72, "As89–As93": 3.8}, "new_bonds_angstrom": {"As89–P105": 2.38, "As93–P105": 2.39, "Ga97–In113": 2.87, "P105–P109": 2.23}, "broken_bonds_angstrom": {"Ga97–P105": 4.01, "P105–In113": 3.48, "P105–Ga117": 4.0}, "largest_move_of_a_host_atom_angstrom": {"within 5 Å": 2.47, "beyond": 0.22}, "hirshfeld_spins": {"Ga117": 0.28, "Ga97": 0.12, "In113": 0.07, "P125": 0.07}, "hyperfine_couplings_MHz": [{"atom": "Ga117", "isotope": "Ga-69", "isotropic": 1488.4, "principal_values": [1423.8, 1428.0, 1613.2]}, {"atom": "Ga97", "isotope": "Ga-69", "isotropic": 953.3, "principal_values": [927.6, 934.7, 997.6]}, {"atom": "In113", "isotope": "In-115", "isotropic": -499.1, "principal_values": [-527.1, -518.2, -451.9]}, {"atom": "P125", "isotope": "P-31", "isotropic": 144.5, "principal_values": [122.1, 125.0, 186.5]}], "localised_orbitals": [{"eV": 0.55, "spin": "up", "filling": 1.0, "share_on_the_near_atoms": 0.47, "largest_shares": {"Ga117": 0.22, "Ga97": 0.11, "In113": 0.07, "P125": 0.06}}, {"eV": 1.3, "spin": "down", "filling": 0.0, "share_on_the_near_atoms": 0.49, "largest_shares": {"Ga117": 0.19, "Ga97": 0.12, "In113": 0.07, "P125": 0.05}}, {"eV": 1.54, "spin": "up", "filling": 0.0, "share_on_the_near_atoms": 0.5, "largest_shares": {"P105": 0.12, "As93": 0.09, "As89": 0.06, "Ga99": 0.05}}, {"eV": 1.56, "spin": "down", "filling": 0.0, "share_on_the_near_atoms": 0.48, "largest_shares": {"P105": 0.12, "As93": 0.09, "As89": 0.06, "Ga99": 0.04}}], "included_correction_for_periodic_images_eV": -0.01, "near_atoms_angstrom": {"P105": [0.02, 0.12, 0.06], "As93": [1.4, -1.22, -1.35], "P109": [1.38, 1.5, 1.17], "As89": [-1.3, 1.45, -1.4], "In113": [-2.52, -0.64, 2.31], "Ga118": [-0.06, 2.75, 2.71], "Ga85": [-0.06, -2.75, -2.72], "In115": [2.81, -0.03, 2.69], "Ga97": [-2.92, -2.6, 0.25], "Ga99": [2.8, -2.77, 0.06], "Ga117": [-0.13, -2.76, 2.84], "Ga81": [-2.8, 0.01, -2.8], "Ga98": [-2.83, 2.81, 0.05], "Ga83": [2.85, 0.11, -2.85], "Ga86": [0.06, 2.94, -2.83], "Ga100": [2.87, 2.91, -0.07], "P121": [-1.34, 1.16, 3.93], "P110": [1.29, -4.09, 1.37], "As90": [-1.49, -4.09, -1.24], "P111": [-4.17, 1.35, 1.36], "P125": [1.32, -1.42, 4.16], "As95": [-4.26, -1.36, -1.41], "P127": [-4.31, -1.43, 4.06], "P122": [-1.3, -4.33, 4.19], "P112": [-4.35, -4.19, 1.34]}}, "change of HSE06's formation energy in a cell of twice the area, eV": 0.11, "higher_forms_without_the_electronic_search": {"r²SCAN": [{"eV_higher": 0.58, "net_spin_moment_mu_B": 1, "new_bonds_angstrom": {"Ga81–Ga98": 2.77, "As89–As93": 2.48, "As89–P105": 2.43, "As89–P109": 2.42}, "broken_bonds_angstrom": {"Ga81–As89": 3.63, "Ga86–As89": 3.81, "As89–Ga98": 3.66}}, {"eV_higher": 0.67, "net_spin_moment_mu_B": 1, "new_bonds_angstrom": {"As93–P109": 2.53}, "broken_bonds_angstrom": {"P109–Ga118": 3.73}}]}}, {"charge": "−1", "formation_energy_eV": {"HSE06": 4.46, "HISS": 5.03, "r²SCAN": 3.99}, "in_HSE06": {"net_spin_moment_mu_B": 0, "atoms": [{"atom": "P109", "bonds_angstrom": {"Ga100": 2.327, "Ga118": 2.352, "In115": 2.511}, "bond_angles_degrees": [101.4, 102.5, 107.3], "iao_charge": -0.29, "iao_charge_in_the_clean_stack": -0.18}, {"atom": "P105", "bonds_angstrom": {"Ga97": 2.327, "Ga117": 2.352, "In113": 2.511}, "bond_angles_degrees": [101.4, 102.5, 107.3], "iao_charge": -0.29, "iao_charge_in_the_clean_stack": -0.18}, {"atom": "As89", "bonds_angstrom": {"Ga86": 2.447, "Ga81": 2.45, "Ga98": 2.468}, "bond_angles_degrees": [108.8, 109.3, 110.8], "iao_charge": 0.01, "iao_charge_in_the_clean_stack": -0.08}, {"atom": "As93", "bonds_angstrom": {"Ga85": 2.447, "Ga83": 2.45, "Ga99": 2.468}, "bond_angles_degrees": [108.8, 109.3, 110.8], "iao_charge": 0.01, "iao_charge_in_the_clean_stack": -0.08}], "distances_across_the_defect_angstrom": {"P109–As89": 3.66, "P105–As93": 3.66, "P105–As89": 3.83, "P109–As93": 3.83, "P109–P105": 3.84, "As89–As93": 3.95}, "largest_move_of_a_host_atom_angstrom": {"within 5 Å": 0.21, "beyond": 0.05}, "hirshfeld_spins": {"As93": 0.47, "As89": -0.47}, "localised_orbitals": [{"eV": 0.68, "spin": "up", "filling": 0.0, "share_on_the_near_atoms": 0.67, "largest_shares": {"As89": 0.42}}, {"eV": 0.68, "spin": "down", "filling": 0.0, "share_on_the_near_atoms": 0.66, "largest_shares": {"As93": 0.42}}], "included_correction_for_periodic_images_eV": 0.03, "near_atoms_angstrom": {"P105": [-1.24, -1.46, 1.14], "P109": [1.25, 1.47, 1.14], "As93": [1.39, -1.4, -1.4], "As89": [-1.39, 1.41, -1.4], "In113": [-2.72, -0.07, 2.62], "In115": [2.73, 0.08, 2.62], "Ga117": [-0.08, -2.79, 2.68], "Ga118": [0.08, 2.8, 2.68], "Ga81": [-2.81, -0.01, -2.8], "Ga83": [2.82, 0.02, -2.8], "Ga99": [2.81, -2.81, 0.03], "Ga85": [-0.03, -2.84, -2.78], "Ga97": [-2.8, -2.82, 0.08], "Ga98": [-2.8, 2.83, 0.03], "Ga86": [0.03, 2.85, -2.78], "Ga100": [2.81, 2.83, 0.08], "P121": [-1.27, 1.4, 4.1]}}, "change of HSE06's formation energy in a cell of twice the area, eV": 0.12, "higher_forms_without_the_electronic_search": {"HSE06": [{"eV_higher": 0.01, "net_spin_moment_mu_B": 2}], "r²SCAN": [{"eV_higher": 0.01, "net_spin_moment_mu_B": 2}, {"eV_higher": 0.6, "net_spin_moment_mu_B": 0, "new_bonds_angstrom": {"As89–P109": 2.41, "As93–P109": 2.39, "Ga100–In115": 2.75, "P105–P109": 2.25, "In115–Ga118": 2.74}, "broken_bonds_angstrom": {"Ga100–P109": 3.97, "P107–In115": 3.1, "P109–In115": 3.29, "P109–Ga118": 3.97}}, {"eV_higher": 1.02, "net_spin_moment_mu_B": 0, "new_bonds_angstrom": {"Ga81–Ga98": 2.65, "Ga86–Ga98": 2.61, "As89–As93": 2.49, "As89–P105": 2.42, "As89–P109": 2.43}, "broken_bonds_angstrom": {"Ga81–As89": 3.7, "Ga86–As89": 3.79, "As89–Ga98": 3.4, "Ga98–P106": 2.72, "Ga98–P111": 2.93}}]}}, {"charge": "−2", "formation_energy_eV": {"HSE06": 4.86, "HISS": 5.67, "r²SCAN": 4.19}, "in_HSE06": {"net_spin_moment_mu_B": 1, "atoms": [{"atom": "P109", "bonds_angstrom": {"Ga100": 2.326, "Ga118": 2.332, "In115": 2.492}, "bond_angles_degrees": [101.8, 104.2, 107.8], "iao_charge": -0.29, "iao_charge_in_the_clean_stack": -0.18}, {"atom": "P105", "bonds_angstrom": {"Ga97": 2.326, "Ga117": 2.333, "In113": 2.492}, "bond_angles_degrees": [101.9, 104.1, 107.7], "iao_charge": -0.29, "iao_charge_in_the_clean_stack": -0.18}, {"atom": "As89", "bonds_angstrom": {"Ga81": 2.43, "Ga86": 2.435, "Ga98": 2.471}, "bond_angles_degrees": [104.2, 105.1, 106.8], "iao_charge": -0.07, "iao_charge_in_the_clean_stack": -0.08}, {"atom": "As93", "bonds_angstrom": {"Ga83": 2.429, "Ga85": 2.434, "Ga99": 2.471}, "bond_angles_degrees": [103.9, 104.8, 106.6], "iao_charge": -0.07, "iao_charge_in_the_clean_stack": -0.08}], "distances_across_the_defect_angstrom": {"P105–As93": 3.58, "P109–As89": 3.59, "As89–As93": 3.62, "P109–As93": 3.72, "P105–As89": 3.73, "P109–P105": 3.87}, "largest_move_of_a_host_atom_angstrom": {"within 5 Å": 0.21, "beyond": 0.05}, "hirshfeld_spins": {"As89": 0.28, "As93": 0.26, "As96": 0.06, "As92": 0.06}, "hyperfine_couplings_MHz": [{"atom": "As89", "isotope": "As-75", "isotropic": 380.9, "principal_values": [281.2, 284.9, 576.7]}, {"atom": "As93", "isotope": "As-75", "isotropic": 369.2, "principal_values": [275.6, 279.3, 552.7]}, {"atom": "As96", "isotope": "As-75", "isotropic": 7.5, "principal_values": [-18.0, -17.0, 57.6]}, {"atom": "As92", "isotope": "As-75", "isotropic": 6.8, "principal_values": [-18.2, -17.2, 55.9]}], "localised_orbitals": [{"eV": -0.14, "spin": "up", "filling": 1.0, "share_on_the_near_atoms": 0.46, "largest_shares": {"P105": 0.14, "P109": 0.12, "As93": 0.04, "As89": 0.03}}, {"eV": 0.09, "spin": "up", "filling": 1.0, "share_on_the_near_atoms": 0.53, "largest_shares": {"P109": 0.12, "P105": 0.12, "As89": 0.07, "As93": 0.07}}, {"eV": 0.22, "spin": "up", "filling": 1.0, "share_on_the_near_atoms": 0.42, "largest_shares": {"As93": 0.13, "As89": 0.12, "As92": 0.04, "As96": 0.04}}, {"eV": 0.28, "spin": "down", "filling": 1.0, "share_on_the_near_atoms": 0.62, "largest_shares": {"As93": 0.12, "As89": 0.11, "P109": 0.11, "P105": 0.11}}, {"eV": 0.89, "spin": "down", "filling": 0.0, "share_on_the_near_atoms": 0.65, "largest_shares": {"As89": 0.23, "As93": 0.21, "As96": 0.05, "As92": 0.05}}], "included_correction_for_periodic_images_eV": 0.14, "near_atoms_angstrom": {"As93": [1.28, -1.27, -1.34], "As89": [-1.29, 1.28, -1.34], "P105": [-1.26, -1.47, 1.18], "P109": [1.26, 1.47, 1.18], "In115": [2.74, 0.08, 2.62], "In113": [-2.74, -0.08, 2.63], "Ga117": [-0.09, -2.81, 2.68], "Ga118": [0.09, 2.81, 2.68], "Ga99": [2.75, -2.76, -0.03], "Ga98": [-2.76, 2.77, -0.02], "Ga85": [0.03, -2.8, -2.76], "Ga86": [-0.02, 2.8, -2.77], "Ga83": [2.78, -0.04, -2.8], "Ga81": [-2.78, 0.04, -2.8], "Ga97": [-2.8, -2.82, 0.07], "Ga100": [2.8, 2.81, 0.07], "P121": [-1.28, 1.4, 4.1]}}, "change of HSE06's formation energy in a cell of twice the area, eV": 0.07}, {"charge": "−3", "formation_energy_eV": {"HSE06": 5.61, "HISS": 6.61, "r²SCAN": 4.77}, "in_HSE06": {"net_spin_moment_mu_B": 0, "atoms": [{"atom": "P109", "bonds_angstrom": {"Ga118": 2.326, "Ga100": 2.328, "In115": 2.483}, "bond_angles_degrees": [102.1, 105.6, 107.8], "iao_charge": -0.28, "iao_charge_in_the_clean_stack": -0.18}, {"atom": "P105", "bonds_angstrom": {"Ga117": 2.326, "Ga97": 2.329, "In113": 2.483}, "bond_angles_degrees": [102.1, 105.6, 107.9], "iao_charge": -0.28, "iao_charge_in_the_clean_stack": -0.18}, {"atom": "As89", "bonds_angstrom": {"Ga81": 2.417, "Ga98": 2.423, "Ga86": 2.427}, "bond_angles_degrees": [101.2, 102.4, 102.6], "iao_charge": -0.15, "iao_charge_in_the_clean_stack": -0.08}, {"atom": "As93", "bonds_angstrom": {"Ga83": 2.417, "Ga99": 2.423, "Ga85": 2.427}, "bond_angles_degrees": [101.3, 102.4, 102.6], "iao_charge": -0.15, "iao_charge_in_the_clean_stack": -0.08}], "distances_across_the_defect_angstrom": {"P105–As93": 3.52, "P109–As89": 3.53, "As89–As93": 3.57, "P105–As89": 3.64, "P109–As93": 3.64, "P109–P105": 3.88}, "largest_move_of_a_host_atom_angstrom": {"within 5 Å": 0.28, "beyond": 0.07}, "localised_orbitals": [{"eV": 0.05, "spin": "both", "filling": 1.0, "share_on_the_near_atoms": 0.47, "largest_shares": {"P105": 0.14, "P109": 0.13, "As89": 0.03, "As93": 0.03}}, {"eV": 0.44, "spin": "both", "filling": 1.0, "share_on_the_near_atoms": 0.61, "largest_shares": {"P109": 0.13, "P105": 0.12, "As93": 0.1, "As89": 0.09}}, {"eV": 0.66, "spin": "both", "filling": 1.0, "share_on_the_near_atoms": 0.57, "largest_shares": {"As89": 0.18, "As93": 0.18, "As92": 0.05, "As96": 0.05}}], "included_correction_for_periodic_images_eV": 0.3, "near_atoms_angstrom": {"As89": [-1.28, 1.25, -1.24], "As93": [1.28, -1.25, -1.24], "P109": [1.27, 1.46, 1.18], "P105": [-1.27, -1.46, 1.18], "In113": [-2.75, -0.07, 2.6], "In115": [2.76, 0.07, 2.6], "Ga118": [0.08, 2.81, 2.66], "Ga117": [-0.08, -2.82, 2.66], "Ga86": [-0.09, 2.76, -2.72], "Ga85": [0.09, -2.76, -2.72], "Ga83": [2.77, -0.1, -2.76], "Ga81": [-2.77, 0.1, -2.76], "Ga98": [-2.77, 2.77, -0.1], "Ga99": [2.77, -2.78, -0.1], "Ga100": [2.8, 2.81, 0.05], "Ga97": [-2.8, -2.81, 0.05], "P121": [-1.28, 1.4, 4.09]}}, "change of HSE06's formation energy in a cell of twice the area, eV": -0.05}], "to_add_to_HSE06's_formation_energies_eV": {"with Ga from GaAs that is in equilibrium with the element As": -0.93}, "agreement_of_the_functionals": {"formation_energies_of_one_sign": "7 of 7"}, "run_times": ["r²SCAN relaxation in our DFT code (192 atoms): 93 s on 16 vCPUs (AMD EPYC).", "search of the defect's forms with the learned potential PET-MAD, 2 runs (191 atoms): 144 to 192 s each on 16 vCPUs (AMD EPYC, Intel Xeon).", "r²SCAN single point with a search for lower states in our DFT code (192 atoms): 129 s on 32 vCPUs (AMD EPYC).", "r²SCAN rough single points on the proposed forms in our DFT code, 8 runs (191 atoms): 200 to 249 s each on 16 vCPUs (AMD EPYC 9755, Intel Xeon 6975P-C).", "r²SCAN relaxation in our DFT code, 72 runs (191 to 192 atoms): 11 to 39 s each on one H100.", "relaxations with a learned potential, and not DFT, 12 runs (191 atoms): 4 to 13 s each on one shared H100.", "r²SCAN single point with a search for lower states in our DFT code, 7 runs (191 atoms): 14 to 37 s each on one H100.", "HSE06 relaxation in our DFT code (192 atoms): 200 s on 32 vCPUs (AMD EPYC).", "HSE06 single point with a search for lower states in our DFT code (192 atoms): 57 s on one H200.", "HSE06 relaxation in our DFT code, 19 runs (191 to 384 atoms): 18 to 225 s each on one H100.", "HSE06 single point with a search for lower states in our DFT code, 16 runs (191 atoms): 49 to 187 s each on one H100.", "HISS single point with a search for lower states in our DFT code, 7 runs (191 atoms): 64 to 86 s each on one H100.", "HISS single point with a search for lower states in our DFT code (192 atoms): 77 s on one H200.", "TASK single point with a search for lower states in our DFT code, 7 runs (191 atoms): 14 to 24 s each on one H100.", "TASK single point with a search for lower states in our DFT code (192 atoms): 100 s on 32 vCPUs (AMD EPYC)."]}